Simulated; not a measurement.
{"formula": "LaSbO", "space_group": "I4/mmm", "property": "Bader charges", "method": {"name": "r²SCAN, with Bader's analysis of the density", "program": "our DFT code", "known_error": "In our tests on over 100 crystals, our DFT code's and VASP's mean charges of an element differed by 0.01 e in the median, and by about 0.3 e at most, in perchlorates, where our DFT code's match a calculation with all the electrons."}, "notes": ["A Bader charge is not an oxidation state: in a salt it's usually smaller, and in an alloy it also counts how the atoms share the space.", "Our own script averages the atoms' charges, and gives any maximum of the density on a bond between two like atoms of a non-metal or metalloid to those atoms.", "Electrons between the atoms, as in an electride, count as an atom's unless the density has a maximum there.", "The values leave out spin–orbit coupling."], "values": {"mean_charges_e": {"La": 1.98, "Sb": -0.6, "O": -1.38}, "mean_basin_volumes_Å3": {"La": 21.2, "Sb": 34.9, "O": 16.4}}, "structure": {"cell": {"a": 4.296, "c": 15.707}, "sites": [["La", "4e", 0, 0, 0.1776], ["Sb", "4c", 0, 0.5, 0], ["O", "4d", 0, 0.5, 0.25]], "relaxed_in": "r²SCAN", "starting_structure": "a calculated one from the Open Quantum Materials Database"}, "ground_state": {"method": "r²SCAN", "program": "our DFT code", "energy_above_hull_meV_per_atom": 17, "magnetic_order": "none"}, "notes_on_the_results": {"notes": ["The remaining notes are on the crystal's structure and ground state.", "Another structure of this formula, one from Alexandria in space group C2/m, lies 8 meV per atom below the crystal."]}, "run_times": {"this_property": ["Our DFT code, r²SCAN single point with Bader charges (6 atoms, 576 k-points): 15 s on 4 vCPUs (Intel Xeon)."]}}